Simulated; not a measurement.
{"formula": "Ca2TaN3", "space_group": "Cmce", "property": "spin–orbit splittings at the band edges", "method": {"name": "r²SCAN with spin–orbit coupling", "program": "dft", "known_error": "In our tests on 11 semiconductors with no atom heavier than tellurium, r²SCAN's split-off energies were typically 5% under the measured ones (in Carrier and Wei, arXiv:cond-mat/0403409), while its gaps are usually too narrow, and its spin splittings have had only one test against measurement (Sakano et al., arXiv:1205.3005)."}, "notes": ["The bands, and so the gap, were made self-consistent with spin–orbit coupling, with no atom moved.", "The crystal has an inversion, which with time reversal keeps every level twofold, so no band's spins are split.", "The remaining notes are on the crystal's structure and ground state.", "The gap in r²SCAN is typically 20 to 30% too narrow, by our tests."], "caution": "The crystal's structure or ground state is in some doubt; see the notes after the results.", "structure": {"cell": {"a": 5.803, "b": 11.084, "c": 11.65}, "sites": [["Ca", "8f", 0, 0.0371, 0.1463], ["Ca", "8f", 0, 0.1274, 0.5794], ["Ta", "8f", 0, 0.2522, 0.3414], ["N", "8e", 0.25, 0.3197, 0.25], ["N", "8f", 0, 0.0793, 0.363], ["N", "8f", 0, 0.1578, 0.9794]], "relaxed_in": "r²SCAN", "starting_structure": "a guess, made by putting other elements into a known structure and scaling its cell"}, "values": {"r²SCAN_gap_without_the_coupling_eV": 2.41, "r²SCAN_gap_with_the_coupling_eV": 2.41, "valence_top_at": "Γ", "conduction_bottom_at": "Γ", "valence_spin_splitting_meV": 0, "valence_spin_splitting_coefficient_α_eV_Å": 0, "conduction_spin_splitting_meV": 0, "conduction_spin_splitting_coefficient_α_eV_Å": 0}, "ground_state": {"method": "r²SCAN", "program": "dft", "energy_above_hull_meV_per_atom": 108, "magnetic_order": "none"}, "notes_on_the_results": {"notes": ["Without the coupling, neither edge is a threefold level that lies clear of the other bands, so no split-off energy is given.", "The remaining notes are on the crystal's structure and ground state.", "The crystal's relaxation moved far from the starting structure.", "The crystal lies 108 meV per atom above another structure of this formula, one built by analogy with a form of Mg₂TaN₃, in space group Cmc2_1."]}, "run_times": {"this_property": ["r²SCAN+SOC single point with band energies (24 atoms, 24 k-points, with a search for the band edges over many further k-points): 35 s on 16 vCPUs (AMD EPYC)."]}}